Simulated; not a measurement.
{"formula": "CuVF6", "space_group": "I4/mmm", "property": "Bader charges", "method": {"name": "r²SCAN, with Bader's analysis of the density", "program": "our DFT code", "known_error": "In our tests on over 100 crystals, our DFT code's and VASP's mean charges of an element differed by 0.01 e in the median, and by about 0.3 e at most, in perchlorates, where our DFT code's match a calculation with all the electrons."}, "notes": ["Sites are numbered by element in the order of the structure's list, and are given only where an element's atoms differ by 0.05 e or more.", "A Bader charge is not an oxidation state: in a salt it's usually smaller, and in an alloy it also counts how the atoms share the space.", "Our own script averages the atoms' charges, and gives any maximum of the density on a bond between two like atoms of a non-metal or metalloid to those atoms.", "The remaining notes are on the crystal's structure and ground state.", "r²SCAN can choose the wrong magnetic order, or give one to a crystal that really has none."], "caution": "The crystal's structure or ground state is in some doubt; see the notes after the results.", "values": {"mean_charges_e": {"Cu": 1.52, "V": 2.44, "F": -0.66}, "charges_of_unlike_sites_e": {"F1": -0.62, "F2": -0.68}, "mean_basin_volumes_Å3": {"Cu": 8.9, "V": 6.5, "F": 14.9}}, "structure": {"cell": {"a": 5.343, "c": 8.087}, "sites": [["Cu", "2a", 0, 0, 0], ["V", "2b", 0, 0, 0.5], ["F", "4e", 0, 0, 0.2803], ["F", "8h", 0.2509, 0.2509, 0]], "relaxed_in": "r²SCAN", "starting_structure": "a calculated one from the Open Quantum Materials Database"}, "ground_state": {"method": "r²SCAN", "program": "our DFT code", "energy_above_hull_meV_per_atom": 35, "magnetic_order": "ferrimagnetic"}, "notes_on_the_results": {"notes": ["The basins leave out 9% of the cell, where the density is under 0.001 electrons per bohr³.", "The remaining notes are on the crystal's structure and ground state.", "The crystal's relaxation began in space group Fm-3m with 8 atoms in the primitive cell, and didn't keep that symmetry.", "The crystal lies 35 meV per atom above another structure of this formula, one from OQMD in space group P-1.", "Without a U, the gap in r²SCAN of a compound with moments on an open d shell can be several times too narrow."]}, "run_times": {"this_property": ["Our DFT code, r²SCAN single point with Bader charges (32 atoms, 5×5×5 k-mesh, spin-polarised): 54 s on 16 vCPUs (AMD EPYC)."]}}